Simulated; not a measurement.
{"formula": "La2Zr2O7", "space_group": "Fd-3m", "property": "point defect", "of": {"defect": "Mg on La's site"}, "method": {"name": "r²SCAN supercell at one k-point, searched from several starting structures in PBEsol, relaxed in VASP, given its energies by single points in our DFT code, corrected for its size, and set against HSE06's band edges", "program": "VASP 6.6.1 for the supercells' structures, with our DFT code for their energies, our DFT code for the band edges and the permittivity, and pydefect 0.10.1 for the correction", "known_error": "Twenty-four acceptors' levels were 0.26 eV from measured ones on average, and mostly too deep, and localised holes were up to 0.8 eV too deep; formation energies were 0.5 eV off for Schottky and Frenkel pairs, nearly all in halides, and a like calculation of neutral oxygen vacancies was 0.8 eV off. All those tests but the oxygen vacancies' had VASP's energies for the supercells, and not our DFT code's. The cells weren't relaxed again in our DFT code, which would usually change the energies only slightly. A capture's relaxation and emission peak are more sensitive to that."}, "notes": ["Places off the site weren't searched at a charge of −1, and so small an ion may lie lower at one. Only the nearest neighbours are listed, so longer bonds may be left out. HSE06 often makes so wide a gap too narrow, by a few tenths of an eV or, in the widest, by over 2 eV, so levels may lie further from one edge or both than is given, and one just inside the true gap may be missed. The edges' error also passes into the formation energies of charged states, and of those with a shallow or localised carrier.", "The remaining notes are on the crystal's structure and ground state.", "The gap in r²SCAN is typically 20 to 30% too narrow, by our tests."], "caution": "The crystal's structure or ground state is in some doubt; see the notes after the results.", "values": {"host_band_gap_eV": 5.6, "stable_charges": null, "transition_levels": [{"charges": "+2/0", "above_valence_band_eV": null, "below_conduction_band_eV": null}, {"charges": "0/-1", "above_valence_band_eV": null, "below_conduction_band_eV": null}], "formation_energy_with_fermi_level_at_valence_band_top_eV": {"+2": null, "+1": null, "0": 2.46, "-1": 3.28}, "formation_energy_with_fermi_level_in_mid_gap_eV": 0.48, "growth_for_these_energies": {"favours_the_defect": "most", "chemical_potentials_from_elements_at_0_K_eV": {"Mg": -4.85, "La": -8.03}, "in_equilibrium_with": ["O₂ gas at 1000 K and 1 bar", "solid ZrO₂ from the Materials Project", "solid MgO from the Materials Project"]}, "unpaired_electrons": {"+2": null, "0": 1, "-1": 0}, "capture_of_a_carrier": {"charge_before": 0, "captures": "electron", "zero_phonon_line_eV": 4.78, "relaxation_energy_eV": 1.26, "mean_phonon_energy_meV": 51, "huang_rhys_factor": 24.9, "classical_barrier_to_nonradiative_capture_eV": 2.44, "emission_peak_if_radiative_eV": 3.51, "emission_width_at_300_K_eV": 0.69}}, "structure": {"origin_choice": 2, "cell": {"a": 10.814}, "sites": [["La", "16c", 0, 0, 0], ["Zr", "16d", 0.5, 0.5, 0.5], ["O", "8a", 0.125, 0.125, 0.125], ["O", "48f", 0.4184, 0.125, 0.125]], "relaxed_in": "r²SCAN", "starting_structure": "a measured one from the Crystallography Open Database"}, "ground_state": {"method": "r²SCAN", "program": "our DFT code", "energy_above_hull_meV_per_atom": 0, "magnetic_order": "none"}, "notes_on_the_results": {"notes": ["Charges from +3 to −1 were calculated, in a supercell of 88 atoms whose images lie 10.8 Å apart. There, at one mean-value k-point, away from Γ, VASP relaxed 16 defect structures with PBEsol, and then, with r²SCAN, the best at each charge that the defect held. A relaxation stops, often at its first step in the second functional, once it is predicted to gain under 4 meV more in the first or 8 meV in the second, and that gain is counted. One that runs out of steps may have up to 50 meV left. The size correction (after Kumagai and Oba) uses a static permittivity of 30.", "Aligned by the mean electrostatic potential, HSE06's valence-band top lies 0.73 eV below r²SCAN's, and its conduction-band bottom 0.32 eV above r²SCAN's, whose gap is 4.55 eV with the supercell's settings. Unless it is said below, a deep level stays put while those edges move, so its depth changes by that edge's shift.", "The formation energies and levels are from single points in our DFT code with r²SCAN, at the same k-point, on the structures that VASP relaxed: the perfect cell's and the defect's at charges of +3, +2, +1 and −1, and also as the trapped hole distorts it. The elements' energies are our DFT code's too, as the chemical potentials are. The structures, the spins, the orbitals that decide which states count and the relaxation that follows a capture are VASP's. So are r²SCAN's own gap and band edges above, and the energy by which the perfect crystal traps a carrier, which therefore compares only roughly with the energies here.", "The level (+2/0) isn't settled, since if the localised hole comes out too deep, it comes out too near the valence band. At the level (0/−1) the hole is localised on a single O (one with 1 La and 2 Zr neighbours). Its energy is taken from the orbital that it empties, in the distorted cell with that orbital filled, since r²SCAN would spread it out, and moves with the valence-band top from r²SCAN to HSE06.", "At a charge of −1, it has 4 O at 2.07 Å, where La had 8 O at 2.34 to 2.64 Å (of which 4 O are now 2.85 to 3.56 Å away), and lies 0.7 Å off the site. At a charge of +2, with one unpaired electron and 74% of the atoms' spin on two O, it has 6 O at 1.99 to 2.54 Å, where La had 8 O at 2.34 to 2.64 Å (of which 2 O are now 3.10 to 3.37 Å away), and lies 0.8 Å off the site, and one O atom has moved 1.5 Å towards the defect's site. At a charge of 0 the defect has the localised hole. 75% of its orbital is on one O. The O's 2 bonds to Zr, of 2.07 Å, lengthen by 0.12 Å, and its bond to La, of 2.52 Å, lengthens by 0.18 Å.", "At a charge of +1 it or the atoms near it can rearrange, but the best such structure that was found didn't come out stable: it has 6 O at 2.02 to 2.49 Å, where La had 8 O at 2.34 to 2.64 Å (of which 2 O are now 3.58 to 3.72 Å away), and lies 0.7 Å off the site, and one O atom has moved 2.1 Å off its site.", "At a charge of 0 the defect can capture an electron from the conduction-band bottom, which frees 4.78 eV. The atoms then move, by 3.2 amu^½ Å in mass-weighted distance, and give 1.26 eV to phonons, so the emission peaks at 3.51 eV. Of that relaxation, 0.35 eV is the correction for the cell's size, mostly for the ions' polarisation beyond it. The motion and its forces are only those within the cell. By the forces that set off that motion, the phonons' mean energy is 51 meV, and so the Huang–Rhys factor is 25. That makes the band 0.60 eV wide at half its height in the cold, and 0.69 eV at 300 K. The two states' parabolas cross 2.4 eV up, which is the classical barrier to capture without light. Any error in HSE06's gap passes into these energies. Stiff modes rule the phonons' mean energy, so the Huang–Rhys factor is a lower bound. The electron is taken from its band's edge, though by this method it first traps itself in this crystal, by perhaps 0.85 eV, which would lower the zero-phonon line by as much. In our tests in GaN, this method's emission peaks were 0.15 to 0.9 eV too low.", "A state at a charge of +3 isn't counted, since this method can't put a further, loosely held hole on the same footing as the trapped first one.", "By this method a hole also traps itself in the perfect crystal, by 0.59 eV, so no more than the rest of its depth binds it to the defect.", "O₂ is taken as no richer than at 1000 K and 1 bar, and all else is at 0 K. With the Fermi level less than 2.32 eV below the conduction-band bottom its energy is below zero, so it would form until it had pushed the Fermi level back.", "With two or more holes, this defect may have a lower structure than the search found, since two O atoms can then bond, and not every pair was tried. So the values that this is likeliest to change aren't given, and the others are for the structures that were found.", "The remaining notes are on the crystal's structure and ground state.", "Learned potentials relaxed some other structures of this formula and put them higher, and DFT didn't calculate them, so one may still be lower."]}, "run_times": {"this_property": ["Our DFT code, r²SCAN single point, 7 runs: from 5 s (22 atoms, 3×3×3 k-mesh) to 75 s (88 atoms, 1 k-point) on 4 vCPUs, summing to 4.1 min.", "Our DFT code, HSE06 single point (22 atoms, 16 k-points): 23 s on 16 vCPUs (AMD EPYC).", "Our DFT code, r²SCAN single point with band energies, 2 runs (22 atoms, 4×4×4 k-mesh): 12 s (bands at 4 k-points) and 16 s (bands at 14 k-points) on 4 vCPUs.", "Our DFT code, r²SCAN DFPT Γ-point phonons, permittivity and Born charges with their ground state (22 atoms, 3×3×3 k-mesh, further k-points of its own for the field's response): 35 s on 16 vCPUs (AMD EPYC).", "pydefect, finite-size charge corrections, 23 runs: 2 to 6 s each on 4 vCPUs, summing to 66 s.", "Its runs, timed or not, include those on the perfect crystal, and any on an element, but not those behind its hull of competing phases."]}}